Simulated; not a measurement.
{"formula": "Ni3Co2Te8", "space_group": "C2/m", "property": "relaxed structure and formation energy", "method": {"name": "r²SCAN", "program": "dft", "known_error": "On magnetic metals in our tests, it missed measured formation enthalpies by 0.08 eV per atom and volumes by 2% on average. Its competing phases and elements may have used any of our builds. Put on one zero, their energies agreed within 0.13 meV per atom in nine of ten, but about one magnetic run in fifty ended in another state."}, "notes": ["A learned potential took the relaxation's first steps, and DFT finished it. No distortion of lower symmetry was looked for, except any that an order of spins or orbitals brings, so the crystal may be unstable against one.", "The values with spin–orbit coupling rest on a further run, with no atom moved and the spins started along c. All the others leave it out.", "The hull is built from a list of measured and predicted phases of these elements, in the same method. Most of those were relaxed by a learned potential and then loosely by DFT, which in a few left the potential's cell as it was.", "In our tests the cohesive energies of 22 transition metals missed by 0.4 eV per atom on average, and a compound carries its elements' errors in proportion.", "The states at the Fermi level are averaged over about 0.1 eV.", "A label such as Ni1 counts that element's sites, in the structure's order.", "The formation energy is relative to ferromagnetic fcc Ni, ferromagnetic fcc Co (lower in r²SCAN than its usual form) and trigonal Te.", "Our list of phases has no other structure of this formula, so none was compared."], "caution": "Some of these results are doubtful; see the notes after them.", "structure": {"cell": {"a": 13.03, "b": 7.567, "c": 6.563, "beta": 111.34}, "sites": [["Ni", "2a", 0, 0, 0], ["Ni", "4h", 0, 0.2499, 0.5], ["Co", "4i", 0.2537, 0, 0.5177], ["Te", "4i", 0.1192, 0, 0.7265], ["Te", "4i", 0.3746, 0, 0.2839], ["Te", "8j", 0.127, 0.2353, 0.2798]], "relaxed_in": "r²SCAN", "before_relaxation": {"source": "a calculated one from the Alexandria database", "space_group": "C2/m", "cell": {"a": 13.043, "b": 7.557, "c": 6.554, "beta": 111.35}, "sites": [["Ni", "2a", 0, 0, 0], ["Ni", "4h", 0, 0.251, 0.5], ["Co", "4i", 0.255, 0, 0.5214], ["Te", "4i", 0.1202, 0, 0.7301], ["Te", "4i", 0.3719, 0, 0.28], ["Te", "8j", 0.1272, 0.2343, 0.2784]]}}, "values": {"formation_energy_eV_per_atom": -0.109, "energy_above_hull_meV_per_atom": 98, "cohesive_energy_eV_per_atom": 3.31, "band_gap_eV": 0.0, "states_at_fermi_level_per_eV_per_atom": 0.53, "unenhanced_sommerfeld_coefficient_mJ_per_K2_per_mol_of_atoms": 1.26, "density_g_per_cm3": 7.24, "volume_Å3_per_atom": 23.18, "magnetic_order": "antiferromagnetic", "kind_of_order_is_decided_in_this_method": false, "net_moment_μB_per_formula_unit": 0.0, "formation_energy_with_spin_orbit_eV_per_atom": -0.109, "band_gap_with_spin_orbit_eV": 0.0, "states_at_fermi_level_with_spin_orbit_per_eV_per_atom": 0.5, "dimensions_of_bonding": 3, "is_polar": false, "nearest_neighbours_Å": {"Co–Te": 2.54, "Ni–Te": 2.55}, "neighbours": {"Ni1": "6 Te (4 at 2.66 and 2 at 2.77 Å) [NiTe₆ octahedron, angles 84 to 96°]", "Ni2": "6 Te (2 at 2.55, 2 at 2.56 and 2 at 2.57 Å) [NiTe₆ octahedron, angles 84 to 98°]", "Co": "6 Te (2 at 2.54, 1 at 2.57 and 3 at 2.59 Å) [CoTe₆ octahedron, angles 85 to 101°]", "Te1": "3 Ni (2 at 2.55 and 1 at 2.77 Å) and 1 Co at 2.59 Å", "Te2": "2 Ni at 2.56 Å and 1 Co at 2.57 Å", "Te3": "2 Co at 2.54 and 2.59 Å and 2 Ni at 2.57 and 2.66 Å"}, "shortest_distances_of_other_pairs_Å": {"Ni–Co": 3.76, "Ni–Ni": 3.78, "Co–Co": 3.79}, "lowest_mixture_of_other_formulas": [{"formula": "Ni2CoTe4", "space_group": "Imma", "share_of_atoms": 0.538, "formation_energy_eV_per_atom": -0.209, "structure_is_by_analogy": true}, {"formula": "NiCoTe4", "space_group": "P2/m", "share_of_atoms": 0.462, "formation_energy_eV_per_atom": -0.205, "structure_is_from": "the Materials Project"}], "energy_above_that_mixture_meV_per_atom": 98}, "notes_on_the_results": {"notes": ["Through its 6 Te, Ni1 shares edges with 4 Ni and 2 Co, and corners with 6 Co. Through its 6 Te, Ni2 shares edges with 4 Ni and 4 Co. Through its 6 Te, Co shares edges with 5 Ni and 2 Co, and corners with 3 Ni.", "The magnetic order is undecided, since the lowest states are too close to rank with confidence. DFT often gives a metal weak moments that the real one lacks, so this one's may not be real."]}, "run_times": {"relaxation_and_ground_state": ["The learned potential PET-OMat, first guess at the structure, which DFT may not use (13 atoms): 8 s on 4 vCPUs (Intel Xeon).", "r²SCAN single point (13 atoms, 32 k-points, spin-polarised): 32 s on 4 vCPUs (Intel Xeon).", "r²SCAN single point, 13 runs: from 11 s (13 atoms, 162 k-points, light settings) to 2.1 min (26 atoms, 72 k-points, spin-polarised, light settings) on 16 vCPUs, summing to 11 min.", "r²SCAN relaxation, 7 runs: from 22 s (13 atoms, 135 k-points, 5 steps) to 2.2 min (26 atoms, 60 k-points, spin-polarised, 7 steps) on 16 vCPUs, summing to 7.6 min.", "r²SCAN single point with band energies (26 atoms, 192 k-points, bands at 123 k-points, spin-polarised): 2.4 min on 16 vCPUs (AMD EPYC).", "r²SCAN single point with density of states (26 atoms, 45 k-points, 360-point k-mesh for the density of states, spin-polarised): 94 s on 16 vCPUs (Intel Xeon).", "r²SCAN+SOC single point with density of states (26 atoms, 45 k-points, 360-point k-mesh for the density of states): 5.7 min on 16 vCPUs (Intel Xeon).", "Together these used 7.5 vCPU-hours."]}}